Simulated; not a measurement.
{"formula": "TiNbAl", "space_group": "P6_3/mmc", "property": "relaxed structure and formation energy", "method": {"name": "r²SCAN", "program": "our DFT code", "known_error": "On alloys and other crystals with few anions or none in our tests, it missed measured formation enthalpies by 0.05 eV per atom and volumes by 1.5% on average. Its competing phases and elements may have used any of our builds. Put on one zero, their energies agreed within 0.13 meV per atom in nine of ten, but about one magnetic run in fifty ended in another state."}, "notes": ["A learned potential took the relaxation's first steps, and DFT finished it. No distortion of lower symmetry was looked for, except any that an order of spins or orbitals brings, so the crystal may be unstable against one.", "The hull is built from a list of measured and predicted phases of these elements, in the same method. Most of those were relaxed by a learned potential and then loosely by DFT, which in a few left the potential's cell as it was.", "In our tests the cohesive energies of 22 transition metals missed by 0.4 eV per atom on average, and a compound carries its elements' errors in proportion.", "The states at the Fermi level are averaged over about 0.1 eV.", "The formation energy is relative to ω-Ti (lower in r²SCAN than its usual form), bcc Nb and fcc Al."], "values": {"formation_energy_eV_per_atom": -0.377, "energy_above_hull_meV_per_atom": 0, "cohesive_energy_eV_per_atom": 5.28, "band_gap_eV": 0.0, "states_at_fermi_level_per_eV_per_atom": 0.38, "unenhanced_sommerfeld_coefficient_mJ_per_K2_per_mol_of_atoms": 0.91, "density_g_per_cm3": 5.56, "volume_Å3_per_atom": 16.69, "magnetic_order": "none", "dimensions_of_bonding": 3, "is_polar": false, "nearest_neighbours_Å": {"Ti–Al": 2.66, "Nb–Nb": 2.72}, "neighbours": {"Ti": "5 Al (3 at 2.66 and 2 at 2.72 Å) and 6 Nb at 2.99 Å", "Nb": "2 Nb at 2.72 Å, 6 Ti at 2.99 Å and 6 Al at 2.99 Å", "Al": "5 Ti (3 at 2.66 and 2 at 2.72 Å) and 6 Nb at 2.99 Å"}, "shortest_distances_of_other_pairs_Å": {"Ti–Ti": 3.81, "Al–Al": 3.81}, "lowest_mixture_of_other_formulas": [{"formula": "Ti3NbAl2", "space_group": "P-3m1", "share_of_atoms": 0.667, "formation_energy_eV_per_atom": -0.36, "structure_is_from": "the Materials Project"}, {"formula": "Nb2Al", "space_group": "P4_2/mnm", "share_of_atoms": 0.333, "formation_energy_eV_per_atom": -0.349, "structure_is_from": "the Materials Project"}], "energy_above_that_mixture_meV_per_atom": -21}, "structure": {"cell": {"a": 4.609, "c": 5.442}, "sites": [["Ti", "2c", "1/3", "2/3", 0.25], ["Nb", "2a", 0, 0, 0], ["Al", "2d", "1/3", "2/3", 0.75]], "relaxed_in": "r²SCAN", "before_relaxation": {"source": "a guess, made by putting other elements into another crystal's structure, and relaxing or resizing it with learned potentials", "space_group": "P6_3/mmc", "cell": {"a": 4.599, "c": 5.5}, "sites": [["Ti", "2c", "1/3", "2/3", 0.25], ["Nb", "2a", 0, 0, 0], ["Al", "2d", "1/3", "2/3", 0.75]]}}, "notes_on_the_results": {"notes": ["An estimate puts this formula's other structure higher. It rests on a stored DFT result in VASP's r²SCAN, shifted by a fit to the scale of our DFT code's r²SCAN. Only the shift depends on a structure that a learned potential relaxed. The nearest is in space group Pnma, and is estimated to lie about 70 meV per atom higher.", "The relaxed crystal is itself among the listed phases, one built by analogy with a form of TiNbGa.", "No lower state came from starting with parallel spins."]}, "run_times": {"relaxation_and_ground_state": ["The learned potential PET-MAD, first guess at the structure, which DFT may not use (6 atoms): 13 s on 4 vCPUs (AMD EPYC).", "Our DFT code, r²SCAN single point, 5 runs (6 atoms): from 6 s (100 k-points, spin-polarised) to 11 s (448 k-points, spin-polarised, light settings) on 4 vCPUs, summing to 39 s.", "Our DFT code, r²SCAN relaxation (6 atoms, 448 k-points, 5 steps): 11 s on 4 vCPUs (Intel Xeon).", "Our DFT code, r²SCAN relaxation (6 atoms, 1,089 k-points, 4 steps): 6 s on 16 vCPUs (AMD EPYC).", "Our DFT code, r²SCAN single point with band energies (6 atoms, 567 k-points, bands at 176 k-points): 11 s on 4 vCPUs (AMD EPYC).", "Together these used 6.5 vCPU-minutes."]}}